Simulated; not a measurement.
{"formula": "LuMg2", "space_group": "P6_3/mmc", "property": "optical response and colour of a metal", "method": {"name": "r²SCAN", "program": "dft", "known_error": "In our tests on 21 metals, its reflectance near 633 nm missed the measured one by 4 percentage points in the median, but by 19 to 28 in copper, TiN and AuAl₂, and in an earlier test by 38 in VN."}, "notes": ["The spectrum is that of independent particles, without local fields or spin–orbit coupling. The free electrons' damping isn't calculated, but taken as 0.1 eV. The transitions between bands are smeared by 0.1 eV, and their lifetimes, which would smooth peaks and dips, are left out.", "A reflectance is a flat surface's at normal incidence, and the colour is that of its mirror reflection in daylight. They and ε are means over polarisations. The film is free-standing and has that mean ε, and the sunlight is AM1.5G. The sphere is far smaller than the wavelength, and a value for a range is a mean over photon energy. The dip is the lowest clear local minimum from 390 to 750 nm, and its place is only rough.", "The lowest plasmon is taken as the first energy at which ε₁ rises through zero with an ε₂ under 2, or under 5 if that zero is sharp. The strongest peak of energy loss can lie far higher. Over 8 eV ε₁ often grazes zero, so the plasmon can be many eV wide, and another zero could have counted. Its energy hasn't been tested against measurement."], "values": {"unscreened_plasma_energy_of_free_electrons_eV": 3.94, "least_unscreened_plasma_energy_over_polarisations_eV": 3.86, "polarisation_of_plasmon_and_onset": "none, as they are those of the mean ε", "lowest_plasmon_eV": 11.87, "interband_onset_eV": null, "reflectance_percent": {"450 nm": 61, "550 nm": 48, "633 nm": 57, "650 nm": 62}, "permittivity_at_633_nm": {"ε1": -5.4, "ε2": 7.7}, "dip_in_reflectance": {"wavelength_nm": 560, "reflectance_percent": 47}, "interband_ε2": {"0.5 eV": 136, "0.75 eV": 64, "1 eV": 32, "1.25 eV": 16, "1.5 eV": 8.7, "2 eV": 7.8, "3 eV": 8.5, "5 eV": 4.9}, "plasmonic_quality_−ε1/ε2_at_633_nm": 0.7, "colour_CIELAB": {"L*": 76, "a*": 6, "b*": -9, "C*": 11}, "sunlight_absorbed_by_an_opaque_piece_percent": 29, "daylight_through_a_10_nm_film_percent": 37, "width_of_hyperbolic_range_eV": 0.0, "absorption_of_a_small_sphere_in_water_um2_per_um3": {"400 to 700 nm": 24, "700 to 1350 nm": 3.9}, "mean_interband_ε2_from_800_to_2500_nm": 43}, "structure": {"cell": {"a": 5.947, "c": 9.685}, "sites": [["Lu", "4f", "1/3", "2/3", 0.0628], ["Mg", "2a", 0, 0, 0], ["Mg", "6h", 0.829, 0.658, 0.25]], "relaxed_in": "r²SCAN", "starting_structure": "a calculated one from the Open Quantum Materials Database"}, "ground_state": {"method": "r²SCAN", "program": "dft", "energy_above_hull_meV_per_atom": 0, "magnetic_order": "none"}, "notes_on_the_results": {"notes": ["The free electrons' plasma energy is 3.94 eV (4.0 across c and 3.9 along c). With the transitions between bands, the lowest plasmon lies at 11.87 eV, where the mean ε₁ rises through zero and ε₂, with the free electrons' part, is 0.28.", "Up to 8 eV, the mean ε₂ of the transitions between bands has a local peak of 14 at 2.5 eV. It is already over 1 at 0.3 eV, the lowest energy that is looked at, so no onset is given. A clear window, in which it stays under 1 just above the plasmon, is looked for only where the plasmon lies under 5 eV.", "At 633 nm, depending on the polarisation, it reflects 56% across c and 60% along c, a contrast of 4 points.", "Between 0.5 and 5 eV, a small sphere of it in water absorbs with its most prominent peak at 2.00 eV, where its cross-section for each volume is 26 μm² per μm³ and ε is −4.0 + 7.7i for the polarisation that absorbs most. By 5 eV that cross-section has risen further, to 103. The sphere's plasmon needs ε₁ near −3.5 and a small ε₂."]}, "run_times": {"this_property": ["r²SCAN single point with independent-particle optics (12 atoms, 320 k-points, 103 empty bands): 35 min on 4 vCPUs (AMD EPYC)."]}}